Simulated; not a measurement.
{"formula": "CaYRu2Si2", "space_group": "P4mm", "property": "orbital make-up of the electronic states", "method": {"name": "r²SCAN, with Löwdin's projections of the states", "program": "our DFT code", "known_error": "In our tests on 61 crystals, our DFT code and VASP agreed within 0.05 eV on a centre and 1 point on a share nine times in ten, but another choice of orbitals often changes a share by 10 to 60% of itself, and typically moves a centre by 0.1 eV, or by 0.3 for an early metal's d and 0.7 for a metal's p."}, "notes": ["Our DFT code projects the states on free atoms' orbitals, made orthogonal by Löwdin's method, and our own script averages over energy, so counts and shares are approximate.", "A shell's centre is the mean energy of the middle 80% of its filled states, over all its element's atoms, and its marks are the means around their 10% and 90% points. Its count includes its share of the bonds, so a formally empty shell has one too.", "Energies are from the Fermi level, and states are counted down to −12 eV, or −17 for Y 4d and Si 3p. A shell may have gaps between its marks, so its centre is a mean and needn't be a level. Weight in a distant band can pull a mark far out, and the centre too.", "Densities of states are of both spins, and are converged to about 5%, except beside narrow peaks and in dips. Those at the Fermi level are averaged over about 0.1 eV, so beside a steep edge they take in its tail.", "The rest of the states lies in shells that aren't named, such as most elements' outer s, or in no orbital, as between the atoms. Most metals' empty p shells aren't projected on, so their neighbours' counts and shares take in part of that weight.", "The empty d shell of Ca is projected on for the shares, and not for the counts.", "The d shells of Ca and Y are wide enough to take in part of the neighbours' states, so their weight in the filled states and at the Fermi level can be too high."], "structure": {"cell": {"a": 4.239, "c": 6.517}, "sites": [["Ca", "1a", 0, 0, 0], ["Y", "1b", 0.5, 0.5, 0.3614], ["Ru", "2c", 0.5, 0, 0.6721], ["Si", "1a", 0, 0, 0.4945], ["Si", "1b", 0.5, 0.5, 0.8519]], "relaxed_in": "r²SCAN", "starting_structure": "a calculated one from the Open Quantum Materials Database"}, "values": {"filled_shells": {"Y 4d": {"electrons_per_atom": 2.0, "centre_eV": -2.45, "lower_mark_eV": -6.7, "upper_mark_eV": -0.4}, "Ru 4d": {"electrons_per_atom": 7.6, "centre_eV": -2.63, "lower_mark_eV": -5.0, "upper_mark_eV": -1.0}, "Si 3p": {"electrons_per_atom": 3.0, "centre_eV": -3.28, "lower_mark_eV": -4.9, "upper_mark_eV": -0.9}}, "states_at_the_fermi_level_per_eV_per_atom": 0.53, "mean_states_per_eV_per_atom_in_ranges_from_the_fermi_level": {"−1.5 to 0 eV": 0.71, "−0.3 to 0 eV": 0.45, "0 to 0.3 eV": 0.59, "0 to 1.5 eV": 0.6}, "shares_at_the_fermi_level_percent": {"Ru 4d": 28, "Y 4d": 26, "Si 3p": 18, "Ca 3d": 16, "the rest": 12}, "states_at_the_fermi_level_per_eV_per_atom_of_its_element": {"Ca 3d": 0.51, "Y 4d": 0.81, "Ru 4d": 0.44, "Si 3p": 0.28}}, "ground_state": {"method": "r²SCAN", "program": "our DFT code", "energy_above_hull_meV_per_atom": 23, "magnetic_order": "none"}, "notes_on_the_results": {"notes": ["Within 1.5 eV of the Fermi level the density of states, per eV and atom and averaged over about 0.1 eV, is highest (1.37) at −1.20 eV. It stays above half of that from −1.98 to −0.98 eV, which reaches beyond those 1.5 eV. Within 1.5 eV of the Fermi level it is lowest (0.37) at −0.30 eV."]}, "run_times": {"this_property": ["Our DFT code, r²SCAN single point with density of states, 2 runs (6 atoms, 486 k-points, 2,560-point k-mesh for the density of states): 48 to 51 s each on 4 vCPUs (AMD EPYC).", "Of these, the runs added for the analysis of the shells (methods run: r²SCAN) used 3.4 vCPU-minutes.", "Of these, the runs added for the analysis of the Fermi level (methods run: r²SCAN) used 3.2 vCPU-minutes.", "A calculation may also rest on runs that weren't added for it."]}}